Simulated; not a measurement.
{"formula": "C14H26Cu2N4O10", "space_group": "P-1", "property": "surface energy and band edges", "of": {"face": "(0 1 -1)", "terminations": ["H, with HO (out of H2O) at 0.30 Å, H at 0.54 Å, CHO at 0.84 Å, H (out of CH) at 1.02 Å, N (out of HN) at 1.13 Å, CHO (out of CH2O) at 1.31 Å, CH2 at 1.66 Å, O (out of HO) at 1.83 Å and 2 C at 2.00 Å beneath it as cut", "H (out of HO), with H (out of CH2O) at 0.50 Å, H (out of HN) at 0.64 Å, C (out of CH) at 0.84 Å, HN (out of H2NO) at 1.49 Å and H at 2.11 Å beneath it as cut"]}, "method": {"name": "r²SCAN+rVV10 on a slab", "program": "dft"}, "notes": ["The cut isn't flat, but goes round some atoms.", "The cut breaks 2.6 Cu–O (2.03 to 2.37 Å) bonds per nm², besides 3.9 H···O (1.89 to 2.07 Å) hydrogen bonds, for the two new faces together.", "The slab's two sides differ, so its energy and stress are their means, and any pair of numbers is in the order of the terminations.", "The slab is bare and stoichiometric. A learned potential (PET-OMat) chose its cut.", "The remaining notes are on the crystal's structure and ground state.", "r²SCAN binds monovalent Cu in oxides too weakly against divalent Cu and the metal, by about 0.1 eV for each Cu atom in our test against measurement. So it makes Cu₂O unstable against CuO and Cu, though the real one is stable.", "Without a U, the gap in r²SCAN+rVV10 of a compound with moments on an open d shell can be several times too narrow.", "r²SCAN+rVV10 can choose the wrong magnetic order, or give one to a crystal that really has none."], "caution": "Some of these results are doubtful; see the notes after them.", "values": {"mean_surface_energy_J_per_m2": null, "ionisation_energy_eV": null, "electron_affinity_eV": null}, "structure": {"cell": {"a": 7.357, "b": 8.605, "c": 8.788, "alpha": 100.45, "beta": 93.25, "gamma": 114.87}, "sites": [["N", "2i", 0.1063, 0.8751, 0.1259], ["N", "2i", 0.3428, 0.5329, 0.1707], ["H", "2i", 0.0169, 0.2286, 0.8539], ["H", "2i", 0.104, 0.2881, 0.5859], ["H", "2i", 0.1744, 0.8242, 0.0464], ["H", "2i", 0.1706, 0.0173, 0.3598], ["H", "2i", 0.2249, 0.4121, 0.166], ["H", "2i", 0.282, 0.6093, 0.1353], ["H", "2i", 0.3099, 0.8941, 0.32], ["H", "2i", 0.3004, 0.1202, 0.853], ["H", "2i", 0.3452, 0.6354, 0.4108], ["H", "2i", 0.3743, 0.0883, 0.25], ["H", "2i", 0.4581, 0.1877, 0.0091], ["H", "2i", 0.4216, 0.2652, 0.661], ["H", "2i", 0.4956, 0.5206, 0.373], ["Cu", "1a", 0, 0, 0], ["Cu", "1e", 0.5, 0.5, 0], ["C", "2i", 0.0464, 0.6614, 0.6021], ["C", "2i", 0.056, 0.3799, 0.5482], ["C", "2i", 0.0787, 0.8311, 0.7091], ["C", "2i", 0.1043, 0.5403, 0.6509], ["C", "2i", 0.2321, 0.586, 0.8064], ["C", "2i", 0.2484, 0.974, 0.2723], ["C", "2i", 0.4461, 0.6112, 0.3333], ["O", "2i", 0.0346, 0.1885, 0.1842], ["O", "2i", 0.1981, 0.9727, 0.6819], ["O", "2i", 0.26, 0.4617, 0.8461], ["O", "2i", 0.3072, 0.7419, 0.884], ["O", "2i", 0.3351, 0.1897, 0.9622]], "relaxed_in": "r²SCAN+rVV10", "starting_structure": "a measured one from the Crystallography Open Database", "slab": {"atoms": 168, "thickness_A": 19.4, "surface_cell": {"a": 7.36, "b": 10.83, "gamma": 107.4}}}, "ground_state": {"method": "r²SCAN+rVV10", "program": "dft", "energy_above_hull_meV_per_atom": 142, "magnetic_order": "ferromagnetic", "kind_of_order_is_decided_in_this_method": false}, "notes_on_the_results": {"notes": ["As cut, the slab has an electric field inside, from a polar cut or from charge that passes between its sides, and it wasn't relaxed. Another termination of this face needn't have one. Such a field tilts a slab's levels, and makes its energy depend on its thickness. So its figures are unreliable, and none is given as a value.", "The remaining notes are on the crystal's structure and ground state.", "The magnetic order is undecided, since the lowest states are too close to rank with confidence."], "on_the_method": {"known_error": "None applies, since it gives no value."}}, "run_times": {"this_property": ["The learned potential PET-OMat, first guess at the structure, which DFT may not use (56 atoms): 22 s on 4 vCPUs (Intel Xeon).", "The learned potential PET-OMat, screening and relaxations of candidate slabs, 10 runs: from 9 s (at most 96 atoms) to 22 min (at most 200 atoms, 13 faces) on 16 vCPUs, summing to 47 min.", "r²SCAN+rVV10 relaxation in a fixed cell, 2 runs (4 k-points, spin-polarised, cell with vacuum): 3.0 min (168 atoms, 14 steps) and 10 min (280 atoms, 23 steps) on 16 vCPUs.", "r²SCAN+rVV10 single point, 24 runs (spin-polarised): from 14 s (56 atoms, 24 k-points) to 16 min (168 atoms, 56 k-points, cell with vacuum) on 16 vCPUs, summing to 1.7 h.", "r²SCAN+rVV10 single point with band energies, 2 runs (spin-polarised): 14 s (56 atoms, 18 k-points, bands at 1 k-point) and 5.2 min (280 atoms, 4 k-points, bands at 14 k-points, cell with vacuum) on 16 vCPUs.", "HSE06 single point with band energies (56 atoms, 18 k-points, bands at 4 k-points, spin-polarised): 77 s on 16 vCPUs (Intel Xeon).", "HSE06 single point (168 atoms, 4 k-points, spin-polarised, cell with vacuum): 10 min on 16 vCPUs (AMD EPYC).", "Together these used 47 vCPU-hours.", "These runs were for 7 cuts of its faces together."]}}